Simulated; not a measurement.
{"formula": "C3H10Mn2N2Se2", "space_group": "Cmc2_1", "property": "refractive index and optical absorption", "method": {"name": "r²SCAN+rVV10 by independent particles, moved to HSE06's gap, without excitons, local fields, phonons or spin–orbit coupling", "program": "dft", "known_error": "We have no test on magnets, and in our tests on 54 other crystals with direct gaps over 1.2 eV, it missed the refractive index measured below the gap by 3% on average."}, "notes": ["In a magnet one shift for all transitions is crude, and those within an ion's own shell, which colour many such crystals, are missing.", "The onsets share the error of HSE06's gap. In our tests on eight chalcogenides of divalent manganese, HSE06 missed the measured gap by 0.3 eV on average, and was about 1 eV too narrow in the one oxide.", "Coordinates of k are in the reciprocal axes of the conventional cell.", "The remaining notes are on the crystal's structure and ground state.", "Without a U, the gap in r²SCAN+rVV10 of a compound with moments on an open d shell can be several times too narrow.", "r²SCAN+rVV10 can choose the wrong magnetic order, or give one to a crystal that really has none."], "caution": "The crystal's structure or ground state is in some doubt; see the notes after the results.", "structure": {"cell": {"a": 20.244, "b": 6.594, "c": 6.54}, "sites": [["N", "8b", 0.1247, 0.1946, 0], ["H", "4a", 0, 0.0116, 0.0043], ["H", "4a", 0, 0.2136, 0.182], ["H", "8b", 0.0608, 0.4311, 0.93], ["H", "8b", 0.0611, 0.231, 0.7531], ["H", "8b", 0.1293, 0.0405, -0.0137], ["H", "8b", 0.1278, 0.2256, 0.1532], ["Mn", "8b", 0.2101, 0.3426, 0.8643], ["C", "4a", 0, 0.1775, 0.0181], ["C", "8b", 0.0614, 0.2655, 0.9168], ["Se", "8b", 0.184, 0.3026, 0.4881]], "relaxed_in": "r²SCAN+rVV10", "starting_structure": "a measured one from the Crystallography Open Database"}, "values": {"refractive_index_at_long_wavelengths": 1.91, "electronic_permittivity": 3.64, "refractive_index_at_589_nm": 1.97, "refractive_index_at_589_nm_by_polarisation": {"along a": 1.92, "along b": 1.98, "along c": 2.0}, "birefringence_at_long_wavelengths": 0.064, "birefringence_at_589_nm": 0.079, "abbe_number": 20, "onset_of_direct_absorption_at_1_per_μm_eV": 4.11, "onset_above_band_gap_eV": 0.12, "onset_of_direct_absorption_at_10_per_μm_eV": 4.41, "direct_absorption_at_589_nm_per_μm": 0, "efficiency_of_an_ideal_solar_cell_0.5_μm_thick_by_direct_absorption_percent": 0.0}, "ground_state": {"method": "r²SCAN+rVV10", "program": "dft", "energy_above_hull_meV_per_atom": 57, "magnetic_order": "antiferromagnetic"}, "notes_on_the_results": {"notes": ["Every transition is moved up by 1.29 eV, which makes the least direct gap 3.98 eV, as in HSE06. That is also its band gap.", "The transition across r²SCAN+rVV10's least direct gap, at the zone-boundary point k = (1, 0, 0), is weak: its Kane energy 2|p|²/m is 0.04 eV, as a mean over polarisations (0.00 along a, 0.03 along b and 0.07 along c). That is summed over the 2 transitions within about 0.03 eV of the lowest. The first transition at that point whose mean Kane energy is 1 eV or more lies 0.58 eV higher.", "Some polarisation reaches 1 per μm at 4.02 eV, and at 4.24 eV all of them do, a spread of 0.22 eV. By axis, it is first reached at 4.24 eV along a, 4.02 eV along b and 4.06 eV along c.", "Up to 11 eV, the mean ε₂, smoothed, has peaks of 3.6 at 4.9 eV, 3.8 at 7.8 eV and 3.6 at 9.4 eV.", "The remaining notes are on the crystal's structure and ground state.", "A non-collinear magnetic order, of which none was calculated, is likely to be lower."]}, "run_times": {"this_property": ["HSE06 single point with band energies (38 atoms, 20 k-points, bands at 4 k-points, spin-polarised): 3.4 min on 16 vCPUs (AMD EPYC).", "r²SCAN+rVV10 single point with independent-particle optics, 2 runs (38 atoms, 120 k-points, spin-polarised): 1.8 min (1 k-point for the optics, 76 empty bands) and 25 min (120 empty bands) on 16 vCPUs (AMD EPYC).", "Together these used 8.2 vCPU-hours."]}}